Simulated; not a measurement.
{"formula": "KU(PO4)2", "space_group": "R-3", "property": "magnetic ground state among collinear orders", "method": {"name": "r²SCAN+U (U = 1 eV on uranium)", "program": "dft", "known_error": "On oxides and halides of Ce and uranium we have tested it on only two measured magnets, which are too few to give its error."}, "notes": ["The moments are spins alone, and a site's is that within a sphere whose radius is about 0.4 of its atom's shortest bond.", "The values with spin–orbit coupling rest on a further run, with no atom moved and the spins started along c. All the others leave it out. A small change in an actinide's spin doesn't show that the coupling matters little.", "The moments on uranium are the spins alone, without the orbital moment, which opposes the spin and is usually as large or larger. The real moments on uranium, and their order, may be quite different, or they may vanish.", "In our tests on UO₂, CeO₂ and CeF₃, the gap in r²SCAN+U was about 1 to 3 eV too narrow (against the measured gaps in Chen and Kaltsoyannis, J. Phys. Chem. C 126, 11426, 2022; Lukens et al., Chemical Science, 2023; and Itoh et al., Journal of Luminescence, 2009).", "With spin–orbit coupling a gap in r²SCAN+U is usually too narrow, so it needn't be nearer the real one than the gap without."], "caution": "Some of these results are doubtful; see the notes after them.", "values": {"magnetic_order": "ferromagnetic", "kind_of_order_is_decided_in_this_method": false, "net_moment_μB_per_formula_unit": 1.0, "magnetisation_T": 0.064, "site_moments_μB": {"U": 0.92}, "with_spin_orbit": {"sizes_of_spin_moments_μB": {"U": 0.85}, "net_spin_moment_μB_per_formula_unit": 0.94}, "without_it_on_the_same_k_points": {"sizes_of_spin_moments_μB": {"U": 0.92}, "net_spin_moment_μB_per_formula_unit": 1.0}, "list_of_orders": [{"order": "spins opposed in none of the U–U pairs at 5.09 Å and all at 8.69 Å", "energy_meV_per_magnetic_atom": 0.0}, {"order": "parallel spins", "energy_meV_per_magnetic_atom": 0}, {"order": "spins opposed in 2/3 of the U–U pairs at 5.09 Å and 1/3 at 8.69 Å", "energy_meV_per_magnetic_atom": 0.2}, {"order": "spins opposed in 2/3 of the U–U pairs at 5.09 Å and 2/3 at 8.69 Å", "energy_meV_per_magnetic_atom": 0.2}]}, "structure": {"cell": {"a": 5.09, "c": 24.52}, "sites": [["K", "3a", 0, 0, 0], ["U", "3b", 0, 0, 0.5], ["P", "6c", 0, 0, 0.2439], ["O", "6c", 0, 0, 0.304], ["O", "18f", 0.0363, 0.4002, 0.8853]], "relaxed_in": "r²SCAN+U (U = 1 eV on uranium)", "starting_structure": "a calculated one, made by putting other elements into a structure from the Materials Project or the Crystallography Open Database and relaxing it with the learned potential PET-OMat"}, "ground_state": {"method": "r²SCAN+U", "program": "dft", "energy_above_hull_meV_per_atom": 10}, "notes_on_the_results": {"notes": ["By their coarse meshes of k-points, the list's energies can be several meV off.", "The lowest orders that were compared lie within 1 meV per magnetic atom of each other, so in this method the crystal would order only below about 10 K, if at all, unless other pairs of spins couple more strongly.", "The magnetic order is undecided, since the lowest states are too close to rank with confidence. One of them has opposed spins and no net moment, and the values are for another.", "This is the lowest state found from nine collinear starts. The list's distances and energies, per U, are from rougher runs with fewer k-points, on the structure relaxed from parallel spins. With the full k-points, and relaxed only where that promised a gain, the best other state lies within 0.1 meV per U of it. In the rougher runs, an opposed order at +0.2 meV per U has a gap in r²SCAN+U that is 0.07 eV wider than parallel spins'. The list leaves out the state without moments, which lies at +899.", "The electrons with a U may settle in several states, and this is the lowest that a search found in this cell."]}}